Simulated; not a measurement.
{"formula": "MgO", "space_group": "Fm-3m", "property": "sound speeds, the Debye temperature, and rough estimates of the thermal conductivity", "method": {"name": "Christoffel's equation for sound, starting from the crystal as relaxed in LAK", "program": "VASP 6.6.1", "run_in": "LAK", "by_quantity": ["Debye temperature, longitudinal speed of sound, transverse speed of sound: LAK, from the elastic constants"], "in_general": "The elastic constants, from strained cells in the ground state's own method, give the speeds and the Debye temperature. Cahill's model gives the conductivity of a glass, and Slack's formula a rough one for the crystal, with no scattering calculated and the anharmonicity guessed from Poisson's ratio. In our test on 51 measured crystals, with r²SCAN's elastic constants, Slack's was typically off by a factor of 2.6, either way. The ground state's own program gives the stresses. Our own scripts fit the elastic constants to them, and apply the published formulas."}, "structure": {"cell": {"a": 4.202}, "sites": [["Mg", "4a", 0, 0, 0], ["O", "4b", 0.5, 0.5, 0.5]], "relaxed_in": "LAK", "starting_structure": "a measured one from the Crystallography Open Database"}, "values": {"longitudinal_sound_speed_of_a_polycrystal_in_km/s": 9.92, "shear_sound_speed_of_a_polycrystal_in_km/s": 6.17, "Debye_mean_of_the_sound_speeds_in_km/s": 6.78, "highest_sound_speed_in_any_direction_in_km/s": 10.34, "lowest_sound_speed_in_any_direction_in_km/s": 5.49, "acoustic_impedance_of_a_polycrystal_in_MRayl": 35.8, "Debye_temperature_from_the_elastic_constants_in_K": 961, "least_lattice_thermal_conductivity_at_300_K_by_Cahill's_model_in_W/(m_K)": 1.74, "lattice_thermal_conductivity_at_300_K_by_Slack's_formula_in_W/(m_K)": 173.7}, "notes_on_the_results": {"notes": ["Sound, from the elastic constants by VASP's LAK: in a polycrystal 9.92 km/s lengthwise and 6.17 in shear, from a bulk modulus of 172 GPa, a shear modulus of 137 GPa and a density of 3.61 g/cm³. Its acoustic impedance is 35.8 MRayl.", "The three waves' speeds in km/s are 9.37, 6.67 and 6.67 along a. Over all directions they range from 5.49 to 10.34.", "Debye temperature: 961 K, from a mean speed of 6.78 km/s, which is over the single crystal's directions and weights the slowest waves most.", "Cahill's model gives 1.74 W/(m K) at 300 K for the conductivity that its lattice would have as a glass, which is roughly the least that it could have.", "Slack's formula gives 170 W/(m K) at 300 K, for 2 atoms in the primitive cell and a Grüneisen parameter of 1.23, which is only guessed from Poisson's ratio, 0.18. No scattering of phonons was calculated."]}, "run_times": {"this_calculation": ["The learned potential PET-OMat, finite-difference Hessian to precondition DFT's relaxation, 2 runs (2 atoms): 1 s each on 4 vCPUs (AMD EPYC).", "VASP, LAK relaxation in a fixed cell for the elastic constants, 2 runs (2 atoms, 10×10×10 k-mesh, 1 step): 21 to 23 s each on 4 vCPUs (AMD EPYC).", "Together these used 3.1 vCPU-minutes."]}}